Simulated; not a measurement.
{"formula": "HoSI", "space_group": "Pmmn", "property": "refractive index and optical absorption", "method": {"name": "r²SCAN+rVV10 by independent particles, moved to HSE06's gap, without excitons, local fields, phonons or spin–orbit coupling", "program": "our DFT code"}, "notes": ["Local fields would lower the index and the absorption most for light polarised perpendicular to its layers. In our tests on four layered semiconductors, that index less the one within the layers was 0.2 to 0.6 too high, so a large birefringence may be half the real one, and a small one many times too small or of the wrong sign. If p, d or f levels of I form a band edge, spin–orbit coupling mixes them, which can brighten a weak or forbidden transition, though not one that parity forbids, and can shrink the spread between polarisations. The 4f electrons of Ho are held in the core, so every transition from or to them is missing, and the real crystal can absorb light below these onsets.", "The onsets share the error of HSE06's gap. In our tests on six semiconductors with 4f electrons in the core, HSE06's gap was narrower than the measured one, mostly an edge of absorption, by 0.35 eV on average and by up to 0.6.", "The remaining notes are on the crystal's structure and ground state.", "Ho is calculated as trivalent, with its 4f electrons held in the core, so their moment and levels are left out. Its PAW file is pslibrary's, regenerated with an added f projector that was set by agreement with VASP.", "The gap in r²SCAN+rVV10 is usually too narrow, but the 4f levels that are left out, above all Pr's and Tb's, can really lie inside a wide gap, and make the real one narrower still.", "With spin–orbit coupling a gap in r²SCAN+rVV10 is usually too narrow, so it needn't be nearer the real one than the gap without.", "The ground state's values with spin–orbit coupling are our DFT code's without it, plus the changes that VASP finds in r²SCAN, since our DFT code can't add it with our PAW files that hold 4f electrons in the core."], "caution": "Some of these results are doubtful; see the notes after them.", "structure": {"origin_choice": 2, "cell": {"a": 4.133, "b": 5.307, "c": 9.135}, "sites": [["Ho", "2a", 0.25, 0.25, 0.1209], ["S", "2b", 0.25, 0.75, 0.0724], ["I", "2b", 0.25, 0.75, 0.6393]], "relaxed_in": "r²SCAN+rVV10", "starting_structure": "a calculated one from the Materials Project"}, "values": {"refractive_index_at_long_wavelengths": 2.18, "electronic_permittivity": 4.75, "refractive_index_at_589_nm": 2.29, "refractive_index_at_589_nm_by_polarisation": {"along a": 2.35, "along b": 2.27, "along c": 2.23}, "birefringence_at_long_wavelengths": 0.094, "birefringence_at_589_nm": 0.12, "abbe_number": 15, "onset_of_direct_absorption_at_1_per_μm_eV": 3.79, "onset_above_band_gap_eV": 0.33, "onset_of_direct_absorption_at_10_per_μm_eV": 3.99, "direct_absorption_at_589_nm_per_μm": 0, "efficiency_of_an_ideal_solar_cell_0.5_μm_thick_by_direct_absorption_percent": 0.3}, "ground_state": {"method": "r²SCAN+rVV10", "program": "our DFT code", "energy_above_hull_meV_per_atom": 0, "magnetic_order_without_4f_moments": "none"}, "notes_on_the_results": {"notes": ["Every transition is moved up by 0.54 eV, which makes the least direct gap 3.47 eV, as in HSE06. That is also its band gap.", "The transition across r²SCAN+rVV10's least direct gap, at Γ, is forbidden or nearly so: its Kane energy 2|p|²/m is under 0.01 eV. The first transition at that point whose mean Kane energy is 1 eV or more lies 0.28 eV higher.", "Direct absorption that is under 1 per μm, but can still matter in a thick piece, begins at the least direct gap of 3.47 eV.", "Some polarisation reaches 1 per μm at 3.76 eV, and at 3.91 eV all of them do, a spread of 0.15 eV. By axis, it is first reached at 3.89 eV along a, 3.76 eV along b and 3.91 eV along c.", "Up to 10 eV, the mean ε₂, smoothed, has peaks of 6.5 at 4.6 eV, 5.8 at 5.8 eV and 7.4 at 7.8 eV.", "Spin–orbit coupling, which is left out, narrows the least direct gap by an estimated 0.19 eV, and may move the onsets by as much.", "The remaining notes are on the crystal's structure and ground state.", "The ground state's band edges weren't searched for again with spin–orbit coupling, so its gap with that may be too wide."], "on_the_method": {"known_error": "We have no test with 4f electrons held in the core, and in our tests on 54 other crystals with direct gaps over 1.2 eV, it missed the refractive index measured below the gap by 3% on average."}}, "run_times": {"this_property": ["Our DFT code, HSE06 single point with band energies (6 atoms, 64 k-points, bands at 4 k-points): 70 s on 16 vCPUs (AMD EPYC).", "Our DFT code, r²SCAN+rVV10 single point with independent-particle optics, 2 runs (6 atoms, 80 k-points): 12 s (1 k-point for the optics, 25 empty bands) and 2.0 min (45 empty bands) on 4 vCPUs (AMD EPYC).", "Together these used 28 vCPU-minutes."]}}